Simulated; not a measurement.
{"formula": "BaLaMnN4", "space_group": "P2_1/m", "property": "dielectric response", "method": {"name": "r²SCAN perturbation theory, at 0 K", "program": "dft"}, "notes": ["In our tests on crystals that have gaps under 1.5 eV and no Pb or Bi, the electronic permittivity was up to 40% off.", "The indices and the reflectance, at normal incidence, hold well below the gap and above the vibrations, and the polarisability is by Clausius and Mossotti's relation. A single permittivity is a mean over directions, and the single index and the reflectance follow from the mean electronic permittivity. The principal indices are listed lowest first, and the birefringence is their spread.", "Tensors have x along a and y in the plane of a and b, and a Born tensor is that of the atom at its site's listed position, with a row for each direction of the field. An element's sites are numbered in the structure's order.", "The listed frequencies are harmonic, at Γ and transverse, with each degenerate set given once. Stability away from Γ wasn't calculated.", "The remaining notes are on the crystal's structure and ground state.", "The gap in r²SCAN is typically 20 to 30% too narrow, by our tests."], "caution": "Some of these results are doubtful; see the notes after them.", "values": {"static_permittivity": 20.3, "electronic_permittivity": 5.78, "ionic_permittivity": 14.6, "refractive_index": 2.41, "principal_refractive_indices": [2.28, 2.443, 2.487], "birefringence": 0.207, "reflectance_below_the_gap": 0.17, "electronic_polarisability_Å3_per_formula_unit": 17.3, "static_permittivity_tensor": [[14.4, 0, 0.9], [0, 32.1, 0], [0.9, 0, 14.5]], "electronic_permittivity_tensor": [[5.97, 0, -0.01], [0, 6.18, 0], [-0.01, 0, 5.2]], "born_charges_e": [{"site": "Ba", "mean": 2.88, "tensor": [[2.18, 0, 0.26], [0, 2.8, 0], [-0.21, 0, 3.66]]}, {"site": "La", "mean": 3.74, "tensor": [[4.8, 0, -0.56], [0, 3.99, 0], [0.24, 0, 2.43]]}, {"site": "Mn", "mean": 2.22, "tensor": [[2.52, 0, 0.14], [0, 2.48, 0], [0.11, 0, 1.66]]}, {"site": "N1", "mean": -1.97, "tensor": [[-1.88, 0, -0.56], [0, -1.54, 0], [-0.88, 0, -2.49]]}, {"site": "N2", "mean": -2.16, "tensor": [[-3.15, 0, 0.71], [0, -1.2, 0], [1.05, 0, -2.15]]}, {"site": "N3", "mean": -2.35, "tensor": [[-2.24, 0.72, 0], [0.63, -3.27, -0.03], [-0.15, 0.2, -1.55]]}], "infrared_active_frequencies_cm-1": [49, 72, 125, 144, 193, 216, 223, 236, 278, 401, 437, 464, 486, 522, 804, 811, 828, 899], "permittivity_that_each_adds": [4.76, 1.02, 2.7, 1.23, 1.44, 0.46, 1.63, 0.38, 0.03, 0.0, 0.04, 0.03, 0.07, 0.03, 0.23, 0.29, 0.21, 0.01], "other_optical_frequencies_cm-1": [72, 80, 94, 102, 114, 142, 184, 213, 226, 226, 261, 276, 410, 450, 468, 492, 519, 806, 809, 826, 901], "highest_polar_longitudinal_frequency_cm-1": 904}, "structure": {"cell": {"a": 5.916, "b": 5.553, "c": 7.51, "beta": 106.76}, "sites": [["Ba", "2e", 0.2199, 0.25, 0.4321], ["La", "2e", 0.2641, 0.25, 0.9512], ["Mn", "2e", 0.7188, 0.25, 0.8118], ["N", "2e", 0.8818, 0.25, 0.0351], ["N", "2e", 0.9044, 0.25, 0.6779], ["N", "4f", 0.4576, 0.5085, 0.2276]], "relaxed_in": "r²SCAN", "starting_structure": "a calculated one from the Alexandria database"}, "ground_state": {"method": "r²SCAN", "program": "dft", "energy_above_hull_meV_per_atom": 36, "magnetic_order": "none"}, "notes_on_the_results": {"notes": ["The least direct gap is only 1.48 eV in r²SCAN, whose gaps are usually too narrow, so the electronic permittivity and the figures that grow with it may be too large. In our tests r²SCAN's ε∞ was 7% above measurement in GaAs, but 29% in Cu₂O, whose band edge has d states.", "Of the 14.6 that the ions add to the mean permittivity, 4.76 comes from the vibration at 49 cm⁻¹ (kinetic energy 54% La, 25% Ba and 19% N), 2.70 from that at 125 cm⁻¹ (43% N, 39% Ba and 18% Mn) and 1.63 from that at 223 cm⁻¹ (37% La, 34% N and 26% Mn). The polar vibrations' mean frequency, weighted by what each adds and taken over inverse squares, is 77 cm⁻¹.", "The lowest optical vibration's kinetic energy is 54% La, 25% Ba and 19% N, and the highest one's 99% N.", "The structure's symmetry forbids piezoelectricity."], "on_the_method": {"known_error": "In our tests against measurements, in r²SCAN, electronic permittivities over 5, in transition metals' compounds, were typically 16% too high (12 crystals), and static ones from 20 to 40 were 16% off (20, mostly measured at room temperature)."}}, "run_times": {"this_property": ["r²SCAN DFPT Γ-point phonons, permittivity and Born charges with their ground state (14 atoms, 96 k-points, further k-points of its own for the field's response): 49 s on 16 vCPUs (AMD EPYC).", "r²SCAN DFPT Γ-point phonons with their ground state (14 atoms, 420 k-points): 98 s on 16 vCPUs (AMD EPYC).", "Together these used 39 vCPU-minutes."]}}